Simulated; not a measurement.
{"step": "Al(CH3)2ClF* + TiF3* → Ti(CH3)F3* + Al(CH3)ClF*", "face": "Al₃Ti(110)", "about": "Part of a network of reactions for the thermal atomic layer deposition of Al3Ti on itself. The slab was cut from the crystal at rev-vdW-DF2's lattice (a = 3.833, c = 8.610 Å), and is 8.1 Å thick, with its lowest 57% of atoms held and Al outermost. In rev-vdW-DF2 it had the lowest surface energy of 23 endings of 9 low-index faces that aren't polar, each in its smallest cell, at chemical potentials midway between those of the film's equilibria with its two neighbouring solids. In rev-vdW-DF2's tests of this slab with Cl, CO and an adatom, a finer k-mesh than the energies' moved an energy of adsorption by up to 0.03 eV (1.9%), a wider cell (where the site was the same) by 0.007 eV (0.5%), and more held layers by 0.07 eV (4.5%), where the percentages are of those energies' mean size.", "method": "Plane-wave PAW DFT in our DFT code. rev-vdW-DF2 made the structures and vibrations, from starts that learned potentials proposed, and r²SCAN+rVV10, optB88-vdW and RPBE are single points on those structures. optB88-vdW is close kin to rev-vdW-DF2, so their agreement shows little, and RPBE has no dispersion, so it binds large fragments too weakly. A star marks what is adsorbed. Each fragment is alone in its cell on a clean face, where a film that grows is crowded and rough. Energies are electronic, with no zero-point energy unless they say so. The slab is Al66Ti18, with its lowest 48 atoms held, in a cell of 1.40 nm² by 27.5 Å, with a dipole correction. Its k-mesh is 2×2 shifted for structures and 3×3 shifted for energies, which are extrapolated from a Gaussian smearing of 0.2 eV. Each energy had a search for lower electronic states. rev-vdW-DF2's also tested for a magnet, and the other methods have spin only where it found one. Wavenumbers are with the slab held still, so by the reduced mass the stretch of a bond to one of its atoms is too low, by up to about half where that atom is much the lighter. Reactants and products are each at their lowest found, and apart, from runs that aren't among those timed here. Atoms count as bonded within 1.22 times the sum of their covalent radii plus 0.1 Å, and hollows of different stacking aren't told apart.", "search": "The learned potential PET-MAD began 18 scans and 40 guesses with the bonds half made, and refined the lowest, which it also tried at 24 other places. Another learned potential climbed from 32 copies of the lowest tops. DFT tried 2 of the lowest paths, and a lower one may exist. Moves between sites and conformers are taken to be faster than the step. One calculator jumped between all these structures, which is the likely cause of any warning on its trajectory's energy.", "known_errors": ["Against 15 barriers of small molecules on Ru, Rh, Ir and NiAl, derived from measurements (three are those of functionals that match molecular beams, one of them RPBE), the mean absolute error was 0.41 eV (46% of the mean size) in rev-vdW-DF2, 0.50 (55%) in r²SCAN+rVV10, 0.35 (39%) in optB88-vdW and 0.16 (18%) in RPBE. On average rev-vdW-DF2 put the 7 from the gas 0.56 eV (77%) too low, the 5 splittings on the surface 0.29 eV (31%) too low and the 3 recombinations 0.28 eV (22%) too high. In rev-vdW-DF2, 29 differences between them of over 0.2 eV (0.87 on average) were 58% off, and 86% had the right sign. So rev-vdW-DF2 missed our pass mark (0.2 eV and 25%, with differences under 50% off and 85% right in sign). RPBE met it. Trends between faces are barely tested. No measured case had a halogen, a precursor or a large ligand, or was on Mo or a silicide.", "In all 26 whole reactions that were checked against tabulated enthalpies (of metal halides, carbonyls and RuO₄), all four methods put the way from the gaseous precursor to the film too far uphill, by a mean 1.6 to 1.9 eV a molecule (47% to 57% of the mean size). Their spread doesn't show this error, and how it's shared among the steps is unknown.", "A random 162 steps were searched again on PET-MAD alone, about three times as hard and from another seed. In rev-vdW-DF2 its top was over 0.1 eV lower (about 14% of a typical barrier) in 24, and that much higher in 11. Only 10 of the lower ones were converged saddles that lead to the products, and those were at most 0.5 eV lower.", "As a test of the program alone, VASP made r²SCAN+rVV10 single points on the same structures for 1099 steps of smaller fragments without spin. Its barriers differed from our DFT code's by a mean 0.004 eV (0.6% of their mean size), and by at most 0.03."], "outcome": "The top is a saddle that was converged on DFT's forces, with a negative curvature along its mode. DFT relaxations from its two sides gave the structures before and after it. Those could stop at 0.05 eV/Å, so either may be a shelf and no true minimum.", "top_above_the_reactants_eV": {"rev-vdW-DF2": 1.17, "r²SCAN+rVV10": 1.25, "optB88-vdW": 1.18, "RPBE": 1.39, "range": "0.22 eV, 18% of their mean size (0.08 eV without RPBE)"}, "reaction_energy_eV": {"rev-vdW-DF2": -0.73, "r²SCAN+rVV10": -0.75, "optB88-vdW": -0.6, "RPBE": -0.38, "range": "0.37 eV, 60% of their mean size (0.15 eV without RPBE)", "signs": "agree"}, "rates": {"about": "By transition-state theory, at kT/h over the highest in free energy of the top and the two sides, with no tunnelling, diffusion or count of equivalent paths. Where two fragments meet, a constant is per site, and is to be multiplied by both coverages. The adsorbate's atoms vibrate harmonically on a rigid slab, with imaginary modes and those under 50 cm⁻¹ raised to that, which understates the entropy of what is loosely bound.", "°C": [200, 300, 400], "forward": {"rev-vdW-DF2_zero_point_change_to_the_top_eV": -0.01, "rev-vdW-DF2_prefactor_over_the_top_at_300_°C_per_s": "2.9e+12", "log10_rate_constant_per_s": {"rev-vdW-DF2": [0.1, 2.3, 3.8], "r²SCAN+rVV10": [-0.8, 1.5, 3.2], "optB88-vdW": [0.0, 2.2, 3.7], "RPBE": [-2.3, 0.3, 2.1], "range": [2.4, 2.0, 1.7], "range_without_RPBE": [0.9, 0.8, 0.6]}}, "backward": {"rev-vdW-DF2_zero_point_change_to_the_top_eV": 0.0, "rev-vdW-DF2_prefactor_over_the_top_at_300_°C_per_s": "6.3e+13", "log10_rate_constant_per_s": {"rev-vdW-DF2": [-6.5, -2.9, -0.4], "r²SCAN+rVV10": [-7.6, -3.8, -1.2], "optB88-vdW": [-5.2, -1.8, 0.5], "RPBE": [-5.2, -1.8, 0.5], "range": [2.4, 2.0, 1.7], "range_without_RPBE": [2.4, 2.0, 1.7]}}}, "in_rev-vdW-DF2": {"apart": {"Al(CH3)2ClF*": "Cl to 1 Al; F to 1 Al", "TiF3*": "Ti to 4 Al and 1 Ti; F to 1 Al (×3)", "Al(CH3)ClF*": "Al to 4 Al and 1 Ti; Cl to 1 Al; F to 1 Al", "Ti(CH3)F3*": "Ti to 4 Al and 1 Ti; C to 1 Al; F to 1 Al (×3)"}, "along_the_path": {"before": {"eV_against_the_top_on_the_structures_mesh": -1.53, "parting_Al1–C6_Å": 1.95, "forming_C6–Ti12_Å": 4.57, "bonded": "Cl to 1 Al; Ti to 4 Al and 1 Ti; F to 1 Al (×3)"}, "top": {"eV_against_the_top_on_the_structures_mesh": 0.0, "parting_Al1–C6_Å": 3.15, "forming_C6–Ti12_Å": 2.16, "bonded": "F to 1 Al (×4); Ti to 4 Al and 1 Ti"}, "after": {"eV_against_the_top_on_the_structures_mesh": -1.11, "parting_Al1–C6_Å": 4.23, "forming_C6–Ti12_Å": 2.08, "bonded": "Al to 4 Al and 1 Ti; Cl to 1 Al; F to 1 Al (×4); Ti to 4 Al and 1 Ti"}}, "at_the_top": {"bonds_to_the_slab_Å": {"F11–Al(s)": [2.08], "Ti12–Ti(s)": [2.77], "Ti12–Al(s)": [2.89, 2.9, 2.94, 3.08], "F13–Al(s)": [1.82], "F14–Al(s)": [1.88], "F15–Al(s)": [1.89]}, "own_bonds_Å": {"Al1–C2": 1.93, "Al1–Cl10": 2.1, "Al1–F11": 1.71, "C6–Ti12": 2.16, "Ti12–F13": 2.05, "Ti12–F14": 1.99, "Ti12–F15": 2.0}, "bader_charge_e": -1.79, "bader_charges_e": {"Al1": 2.33, "C2": -0.76, "C6": -0.43, "Cl10": -0.83, "F11": -0.98, "Ti12": 1.43, "F13": -0.87, "F14": -0.84, "F15": -0.86}, "work_function_eV": {"clean": 4.3, "with_it": 4.03}, "d_band_centre_of_the_bonded_atoms_when_clean_eV": 1.23, "largest_move_of_a_slab_atom_Å": 0.15, "wavenumbers_cm-1": "102i 16 41 54 58 71 83 96 102 113 129 146 169 179 191 203 228 235 281 309 316 337 406 424 435 436 458 535 587 635 659 700 724 1060 1193 1393 1396 1399 1400 2879 2945 2961 2996 3020 3034", "structure_Å": "Al1 0.00 0.00 3.12; C2 -0.97 0.97 4.47; H3 -0.73 2.05 4.41; H4 -2.06 0.86 4.34; H5 -0.70 0.63 5.48; C6 -0.77 -3.05 2.89; H7 -0.68 -3.87 3.64; H8 0.26 -2.80 2.59; H9 -1.28 -2.20 3.38; Cl10 2.06 -0.41 3.16; F11 -0.91 -0.51 1.77; Ti12 -2.17 -3.96 1.53; F13 -0.96 -5.59 1.84; F14 -3.54 -5.36 1.83; F15 -3.44 -2.46 1.89; Al(s) -0.74 -1.66 0.05; Ti(s) -2.11 -3.84 -1.24; Al(s) -3.59 -6.01 0.07; Al(s) -3.54 -1.77 0.13; Al(s) -0.73 -6.02 0.08"}}, "doubts": ["Some of these results are doubtful; see the notes after them."], "notes_on_the_results": {"doubts": ["TiF3* has a moment in r²SCAN+rVV10 that differs from rev-vdW-DF2's by over 2 μB, so that energy may include the slab's own magnetism.", "The minimum just before the top, with the reactants side by side, lies 0.33 eV below them apart, so the barrier from there is that much higher."]}, "run_times": ["a search for a fragment's poses with the learned potential PET-MAD (95 atoms): 562 s on 16 vCPUs (AMD EPYC).", "a search for a step's saddles with the learned potential PET-MAD (99 atoms): 4,200 s on 16 vCPUs (Intel Xeon).", "rev-vdW-DF2 search for a saddle and its ends in our DFT code, with the learned potential PET-MAD choosing the steps (99 atoms): 835 s on 16 vCPUs (AMD EPYC).", "rev-vdW-DF2 relaxation of a slab in our DFT code (84 atoms): 22 s on 16 vCPUs (AMD EPYC).", "rev-vdW-DF2 single point on a slab in our DFT code, with a search for lower electronic states, 3 runs (84 to 99 atoms): 15 to 225 s each on 16 vCPUs (AMD EPYC).", "r²SCAN+rVV10 single point on a slab in our DFT code, with a search for lower electronic states, 2 runs (84 to 99 atoms): 85 to 176 s each on 16 vCPUs (AMD EPYC).", "optB88-vdW single point on a slab in our DFT code, with a search for lower electronic states, 2 runs (84 to 99 atoms): 29 to 56 s each on 16 vCPUs (AMD EPYC).", "RPBE single point on a slab in our DFT code, with a search for lower electronic states, 2 runs (84 to 99 atoms): 21 to 52 s each on 16 vCPUs (AMD EPYC, Intel Xeon).", "searches for saddles and their ends with a learned potential, and not DFT (99 atoms): 41 s on one shared H100.", "rev-vdW-DF2 force constants of an adsorbate by finite differences in our DFT code, 3 runs (99 atoms): 395 to 597 s each on 16 vCPUs (AMD EPYC, Intel Xeon)."]}